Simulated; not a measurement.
{"formula": "ErCoSi", "space_group": "Pnma", "property": "surface energy and work function", "of": {"face": "(1 0 0)", "termination": "Er, with Co at 0.91 Å beneath it as cut"}, "method": {"name": "r²SCAN on a slab", "program": "our DFT code", "known_error": "In our r²SCAN tests on four faces of Fe and Ni, work functions were 0.25 to 1.0 eV too low, and Fe's mean surface energy matched measurement; other magnets' are untested."}, "notes": ["The slab was started in the crystal's magnetic order, and no other was tried at the face.", "The surface stress is rough: in our test on one face of a metal, it went from 0.8 to 1.9 N/m with the mesh and the thickness.", "The moments are sizes, for each element's outermost atoms, however deep those lie. Each is within a sphere whose radius is about 0.4 of its atom's shortest bond, so a change in that bond at the face changes the value by that alone.", "The cut breaks 21.0 Er–Co (2.82 to 3.36 Å), 21.0 Er–Si (2.90 to 3.00 Å), 14.0 Er–Er (3.38 to 3.49 Å) and 7.0 Co–Si (2.38 Å) bonds per nm², for the two new faces together.", "The slab is bare and stoichiometric. A learned potential (PET-OMat) chose its cut and starting positions, from which r²SCAN relaxed it. A reconstruction may have been missed, and no other thickness was tried.", "The remaining notes are on the crystal's structure and ground state.", "A real form can lie above another if it is made at high pressure or temperature. DFT can also misrank two forms, as r²SCAN puts rutile above anatase, and hcp Co above bcc.", "Er is calculated as trivalent, with its 4f electrons held in the core, so their moment and levels are left out. Its PAW file is pslibrary's, regenerated with an added f projector that was set by agreement with VASP.", "r²SCAN puts the magnetic metals Cr, Fe and Co too low in energy beside many of their compounds, so one that has been made can seem unstable, most of all where that element is among its competing phases.", "r²SCAN can give a metal moments that are too large, or that the real one lacks, and can choose the wrong order."], "caution": "The crystal's structure or ground state is in some doubt; see the notes after the results.", "structure": {"cell": {"a": 6.807, "b": 4.165, "c": 6.856}, "sites": [["Er", "4c", 0.019, 0.25, 0.1929], ["Co", "4c", 0.3473, 0.25, 0.9322], ["Si", "4c", 0.1957, 0.25, 0.6042]], "relaxed_in": "r²SCAN", "starting_structure": "a calculated one from the Materials Project", "slab": {"atoms": 24, "thickness_A": 13.6, "surface_cell": {"a": 4.17, "b": 6.86, "gamma": 90.0}}}, "values": {"surface_energy_J_per_m2": 1.82, "work_function_eV": 2.55, "tensile_surface_stress_averaged_over_directions_N_per_m": 2.0, "outer_atoms_move_out_from_slab_middle_A": {"Er": -0.16}, "moment_within_spheres_of_topmost_atoms_μB": {"Co": 0.67}, "their_moment_within_spheres_in_the_crystal_μB": {"Co": 0.96}}, "ground_state": {"method": "r²SCAN", "program": "our DFT code", "energy_above_hull_meV_per_atom": 17, "magnetic_order_without_4f_moments": "antiferromagnetic"}, "notes_on_the_results": {"notes": ["Another cut of this face gives 1.92 J/m².", "The remaining notes are on the crystal's structure and ground state.", "The crystal lies 17 meV per atom above another structure of this formula, one built by analogy with a form of TbCoSi, in space group P4/nmm."]}, "run_times": {"this_property": ["The learned potential PET-OMat, first guess at the structure, which DFT may not use (12 atoms): 8 s on 4 vCPUs (AMD EPYC).", "The learned potential PET-OMat, screening and relaxations of candidate slabs, 3 runs (at most 96 atoms): from 35 s (1 face) to 3.5 min (14 faces) on 16 vCPUs (AMD EPYC), summing to 5.0 min.", "Our DFT code, r²SCAN relaxation in a fixed cell, 6 runs (spin-polarised, cell with vacuum): from 60 s to 3.2 min (both of those: 24 atoms, 54 k-points, 5 steps) on 16 vCPUs (AMD EPYC), summing to 13 min.", "Our DFT code, r²SCAN single point, 8 runs (spin-polarised): from 48 s (12 atoms, 1,040 k-points) to 3.7 min (24 atoms, 104 k-points, cell with vacuum) on 16 vCPUs (AMD EPYC), summing to 16 min.", "Together these used 9.0 vCPU-hours.", "These runs were for 5 cuts of its faces together."]}}